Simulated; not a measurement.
{"what": "The least recoil energy that knocks GaBr off a surface, as in sputtering and in the ion step of plasma atomic layer etching", "surface": "bare amorphous InGaZnO₄, then modified (O replaced by 2 Br: 4 in the cell, or 3.4 per nm²)", "kick": "It's given to the group GaBr, led by its Ga, along the outward normal. All its atoms get the same velocity, whereas a real collision usually hits one. Of a recoil of the Ga alone, only 47% would be the motion of the group as a whole, so its threshold could be quite different.", "series": "Other records change the material, its ending, the modifier, its coverage, the kicked atoms or the angle.", "method": "Born–Oppenheimer molecular dynamics in plane-wave PAW DFT, with r²SCAN in VASP, a cutoff of 400 eV and no dipole correction. It has Γ alone, Gaussian smearing of 0.08 eV, whose free energy it follows, and the PAW files Br, Ga_d, H, In_d, O and Zn.", "search": "The kicked atoms are given one common velocity, and the rest start still, at 0 K. Velocity Verlet moves them on VASP's forces, with no thermostat and a time step that keeps each move under about 0.1 Å. As bonds stretch, the electrons are solved again from spin-polarised starts, and a lower state is taken. A trial near the threshold then goes back to about where that state became the lower. The energy that it still gains is added to the outward motion of the kicked atoms and their ligands. A trial ends once the leading atom has turned back, or has come clear, with whatever it carries, by 2.5 Å more than the covalent radii's sum and at least 4 Å, or by 0.8 Å less once it's over the whole slab and pulled by under 0.2 eV/Å. One that does neither in 1.6 ps or 700 steps, or that nears the slab's next image, counts as not leaving. One that is clear counts as leaving if it has energy to spare. That is its kinetic energy along the normal, less the binding that remains and the numerical drift of the total energy, of which a hot molecule, or one with atoms that weren't kicked, is charged only its rise's share. The binding comes from the slab and the fragment calculated apart, each neutral and as it stands. Kicks are tried until one that takes it off and one that doesn't lie within 6%. That assumes that a stronger kick never does less, which can fail where the atom runs into others or can take them with it. Where that seemed likely, a weaker kick was tried too.", "limits": "This is one site and one direction, and counts only the first flight. What leaves is taken to be neutral, and the electrons stay in their lowest state that was found. Their total spin is free to change, which a real flight may be too quick for, and would then cost more. There are no vibrations, which would spread the threshold, and no spin–orbit coupling, which would lower it for a heavy open-shell atom. It isn't the ion energy at which sputtering begins, since an ion passes on only part of its energy, and that has to be turned outwards.", "check_against_measurements": "Three thresholds in r²SCAN were checked against electron-beam damage. A threshold's largest part is the energy to free an atom, which was checked by 24 elements' cohesive energies, without zero-point or spin–orbit terms. In r²SCAN those are a mean of 0.36 eV (6%) off, and the differences between elements 0.51 eV (25%), of which 94% have the right sign. The three thresholds meet the marks that were set beforehand, and those differences miss theirs, of 20%. Neither check has a surface of this sort, so it's unchecked.", "slab": "Ga₁₂In₁₂Zn₁₂Br₈H₆O₄₇, over 116 Å². The slab was cut from a glass that the learned potential PET-MAD-S 1.6 quenched from the melt, and that r²SCAN+rVV10 relaxed to zero stress. Its lower part is held, and carries three split water molecules. That potential placed the water, and annealed the slab, and r²SCAN+rVV10 then chose among several forms. Of the surface before its modification: This is one patch of 1.2 nm² of one glass, whose sites differ from each other and from other patches'. The modified layer is the lowest, in r²SCAN+rVV10 in our DFT code, of those that learned potentials proposed after 7,530 trial structures. A plasma leaves a layer that is less ordered, and often thicker. Its lattice is r²SCAN+rVV10's, from our DFT code. Its free atoms were relaxed in r²SCAN in VASP, to a largest force of 0.03 eV/Å.", "threshold_in_r²SCAN": {"eV": 17.6, "between_eV": [17.15, 18.12], "found": "as the middle of those two kicks, to within 2.8%", "the_Ga_leaves_just_above_it_as": "GaBr, so stretched that it may come apart", "ratio_to_the_frozen_removal_energy": 2.45}, "doubts": ["Some of these results are doubtful; see the notes after them."], "the_kicked_atoms": {"about": "In r²SCAN, before the kick. Bonds are judged by distance, up to 1.25 times the covalent radii's sum, but none is counted between a compound's cations, and only one for an H on a non-metal. Bader's charges scatter by about 0.1 e between like atoms.", "kicked_mass_Da": 149.6, "depth_of_the_Ga_under_the_highest_atom_Å": 1.79, "bonds_to_the_rest_Å": {"Ga–O": [1.82, 1.86], "Ga–Br": [2.42]}, "bonds_within_the_group_Å": {"Ga–Br": [2.27]}, "in_the_way": "Going straight, a kicked Ga would pass 1.93 Å from Br 94. They're 2.42 Å apart at rest, and their covalent radii sum to 2.42. So it probably has to squeeze past, and the threshold may not be a measure of its bonds alone.", "Bader_charges_e": {"the_kicked_Ga": 1.64, "the_whole_group": 1.16, "mean_of_the_atoms_that_hold_it": {"Br": -0.46, "O": -1.27}}, "the_slab's_gap_on_these_k_points_eV": 1.88}, "frozen_removal_energy": {"about": "The energy to take the kicked atoms far away with every atom frozen, theirs and the slab's, as single points on the r²SCAN structure. The slab and the free atoms are each neutral, and each the lowest that a few starting spins led to. The other methods start from r²SCAN's electronic states, and only rVV10 has long-range dispersion. Nothing relaxes, so it's more than a desorption energy.", "eV": {"r²SCAN": 7.21, "r²SCAN+rVV10": 7.62, "PBEsol": 6.95, "RPBE": 5.42, "HSE06": 7.22}, "the_methods": "agree that it costs energy", "spread_eV": 2.19, "spread_%_of_r²SCAN's": 30.4, "moments_in_r²SCAN_μB": {"free GaBr": 0, "the slab that is left": 2.0}}, "trials_in_r²SCAN": [{"kick_eV": 10.39, "outcome": "the Ga turned back", "after_fs": 309, "steps_calculated": 108, "highest_rise_of_the_group's_centre_Å": 3.72, "drift_of_the_total_energy_%_of_the_kick": 3.4}, {"kick_eV": 12.99, "outcome": "the Ga turned back", "after_fs": 336, "steps_calculated": 121, "highest_rise_of_the_group's_centre_Å": 4.62, "gained_by_changes_of_spin_state_eV": 0.04, "drift_of_the_total_energy_%_of_the_kick": 2.5}, {"kick_eV": 16.24, "outcome": "the Ga turned back", "kicked_atoms_that_tore_off_the_Ga": ["Br"], "others_that_flew_clear_and_were_taken_out": ["Br, with 4.71 eV along the normal"], "after_fs": 246, "steps_calculated": 116, "highest_rise_of_the_group's_centre_Å": 4.26, "gained_by_changes_of_spin_state_eV": 0.01, "drift_of_the_total_energy_%_of_the_kick": 1.3}, {"kick_eV": 17.15, "outcome": "the Ga turned back", "kicked_atoms_that_tore_off_the_Ga": ["Br"], "others_that_flew_clear_and_were_taken_out": ["Br, with 5.3 eV along the normal"], "after_fs": 221, "steps_calculated": 107, "highest_rise_of_the_group's_centre_Å": 4.8, "gained_by_changes_of_spin_state_eV": 0.02, "drift_of_the_total_energy_%_of_the_kick": 0.8}, {"kick_eV": 18.12, "outcome": "GaBr leaves, and is so stretched that it may come apart", "kicked_atoms_that_tore_off_the_Ga": ["Br"], "after_fs": 229, "steps_calculated": 109, "highest_rise_of_the_group's_centre_Å": 6.08, "kinetic_energy_along_the_normal_eV": 5.89, "binding_that_remains_eV": 0.94, "spare_eV": 4.89, "gained_by_changes_of_spin_state_eV": 0.01, "drift_of_the_total_energy_%_of_the_kick": 0.6}, {"kick_eV": 20.22, "outcome": "GaBr leaves", "after_fs": 135, "steps_calculated": 75, "highest_rise_of_the_group's_centre_Å": 5.28, "kinetic_energy_along_the_normal_eV": 9.41, "binding_that_remains_eV": 0.57, "spare_eV": 8.76, "gained_by_changes_of_spin_state_eV": 0.04, "drift_of_the_total_energy_%_of_the_kick": 0.5}, {"kick_eV": 25.17, "outcome": "GaBr leaves", "after_fs": 109, "steps_calculated": 69, "highest_rise_of_the_group's_centre_Å": 5.16, "kinetic_energy_along_the_normal_eV": 14.76, "binding_that_remains_eV": 0.34, "spare_eV": 14.35, "gained_by_changes_of_spin_state_eV": 0.04, "drift_of_the_total_energy_%_of_the_kick": 0.3}], "the_slowest_flight_that_left": {"about": "In r²SCAN, after the kick of 18.12 eV. The rise, the kinetic energy and the pull are along the normal, for the centre of mass of the kicked atoms with any ligands that hung on them, less any that have broken away. Their moment is that within the PAW spheres, which hold only part of it.", "columns": ["fs", "rise_Å", "kinetic_energy_eV", "the_cell's_potential_energy_eV", "pull_back_eV_per_Å", "moment_μB"], "rows": [[12.31, 0.58, 16.28, 1.62, 5.16, 0.0], [23.56, 1.08, 13.63, 3.24, 5.1, 0.0], [34.9, 1.53, 11.6, 4.15, 3.85, 0.0], [48.29, 2.03, 9.81, 5.41, 3.28, 0.0], [63.93, 2.56, 8.43, 6.95, 1.75, 0.34], [78.08, 3.02, 7.87, 7.67, 0.93, 0.46], [94.96, 3.55, 7.43, 8.45, 0.76, 0.41], [110.42, 4.02, 7.13, 8.64, 0.52, 0.33], [126.45, 4.51, 6.92, 8.94, 0.44, 0.33], [145.4, 5.07, 6.68, 9.31, 0.44, 0.34], [162.59, 5.57, 6.5, 9.64, 0.43, 0.33], [177.81, 6.01, 6.34, 9.95, 0.36, 0.33]], "hardest_pull_eV_per_Å": 5.54, "at_a_rise_of_Å": 0.75, "as_GaBr_comes_clear": {"angle_from_the_normal_deg": 7, "kinetic_energy_of_its_sideways_motion_eV": 0.09, "kinetic_energy_of_its_rotation_and_vibration_eV": 0.35, "kinetic_energy_of_the_slab_eV": 1.44, "largest_move_of_an_atom_of_the_slab_Å": 1.37}}, "tests_of_the_method": {"The frozen removal energy in r²SCAN on a shifted 2×2 mesh": {"eV": 7.27, "difference_eV": 0.06, "difference_%": 0.9}}, "structure": {"about": "In Å, with atoms counted from 0.", "cell": [[10.829, 0.0, 0.0], [0.318, 10.751, 0.0], [0.0, 0.0, 25.9]], "symbols": ["O", "O", "Zn", "Zn", "O", "In", "In", "O", "O", "O", "Zn", "O", "O", "In", "Ga", "Ga", "O", "O", "O", "O", "O", "Zn", "O", "In", "In", "O", "O", "O", "O", "In", "O", "In", "Zn", "O", "Ga", "Zn", "In", "O", "Zn", "O", "O", "H", "H", "O", "H", "H", "O", "H", "H", "In", "O", "O", "O", "O", "Ga", "O", "O", "Zn", "O", "O", "Ga", "O", "O", "O", "O", "Ga", "Ga", "In", "Zn", "Zn", "In", "In", "Ga", "O", "O", "O", "Ga", "O", "O", "Zn", "Zn", "O", "O", "O", "Ga", "Ga", "Ga", "O", "Br", "Br", "O", "Br", "Br", "Br", "Br", "Br", "Br"], "positions": [[8.868, 9.608, 3.05], [4.489, 2.702, 5.114], [3.717, 7.121, 3.902], [6.086, 3.032, 4.03], [6.423, 4.947, 3.963], [3.377, 4.463, 5.578], [2.622, 1.39, 5.402], [1.716, 3.176, 5.243], [3.888, 10.652, 4.162], [0.259, 7.92, 5.051], [0.766, 6.134, 4.088], [2.601, 5.678, 4.016], [10.501, 5.272, 5.447], [7.698, 0.346, 4.124], [4.83, 9.322, 5.173], [9.493, 8.29, 4.071], [5.386, 7.717, 4.442], [3.435, 8.628, 6.243], [8.09, 4.944, 6.619], [6.345, 10.305, 5.376], [8.415, 7.617, 5.45], [1.709, 9.127, 5.236], [9.246, 10.39, 5.787], [6.727, 6.307, 5.645], [10.23, 7.105, 6.838], [7.258, 2.042, 5.269], [2.184, 5.177, 7.183], [3.678, 0.929, 7.12], [9.913, 2.411, 6.734], [0.573, 3.853, 6.89], [4.987, 5.459, 6.582], [7.68, 9.351, 6.783], [4.381, 7.154, 7.381], [0.994, 0.127, 5.881], [10.218, 0.599, 6.681], [8.079, 2.971, 6.749], [5.629, 1.426, 6.6], [6.286, 7.765, 7.385], [2.419, 8.978, 7.968], [6.467, 2.804, 7.964], [10.09, 6.826, 2.95], [9.985, 6.903, 2.0], [9.552, 5.044, 5.396], [6.706, 1.677, 2.732], [6.159, 1.301, 2.038], [6.772, 5.285, 3.134], [2.513, 8.651, 3.381], [1.832, 8.44, 2.737], [3.297, 10.146, 3.561], [2.44, 5.514, 9.318], [0.592, 8.456, 7.877], [3.384, 7.385, 8.959], [10.18, 5.545, 8.375], [6.998, 5.753, 9.201], [10.277, 9.285, 9.108], [8.803, 8.303, 8.349], [6.653, 0.12, 7.961], [5.572, 4.549, 8.306], [2.945, 10.166, 9.359], [1.507, 2.232, 8.106], [2.949, 1.242, 8.876], [9.991, 0.293, 8.513], [4.222, 4.521, 9.707], [4.515, 1.617, 9.863], [8.892, 3.325, 9.354], [8.411, 4.87, 8.464], [7.148, 7.611, 9.182], [6.691, 1.313, 9.582], [4.133, 8.758, 10.14], [9.063, 0.713, 12.357], [1.093, 2.799, 12.183], [10.731, 2.082, 9.444], [4.766, 3.177, 10.838], [8.201, 7.834, 10.946], [1.678, 1.466, 10.71], [9.124, 5.143, 11.388], [8.383, 3.388, 11.322], [8.118, 10.882, 10.97], [0.997, 4.02, 10.253], [0.634, 7.951, 11.843], [1.751, 10.383, 11.021], [6.621, 3.013, 10.861], [6.014, 8.831, 10.106], [10.873, 9.478, 10.823], [8.293, 6.562, 12.251], [7.204, 9.359, 11.444], [10.585, 5.37, 10.275], [0.995, 6.665, 10.503], [3.813, 3.1, 12.962], [3.045, 8.638, 12.399], [9.913, 2.247, 11.417], [6.565, 9.65, 13.63], [0.261, 0.336, 13.665], [6.332, 5.884, 13.18], [9.94, 7.564, 13.705], [0.642, 4.369, 14.044], [7.936, 2.559, 13.676]], "held_atoms": [0, 1, 2, 3, 4, 5, 6, 7, 8, 9, 10, 11, 12, 13, 14, 15, 16, 17, 18, 19, 20, 21, 22, 23, 24, 25, 26, 27, 28, 29, 30, 31, 32, 33, 34, 35, 36, 37, 38, 39, 40, 41, 42, 43, 44, 45, 46, 47, 48], "kicked_atoms": [84, 93], "direction_of_the_kick": [0, 0, 1], "moves_of_over_0.2_Å_by_the_end_of_the_trial_at_18.12_eV": {"O 50": [0.04, -0.15, 0.16], "Ga 66": [0.14, -0.02, 0.23], "O 73": [0.23, 0.32, 0.05], "O 74": [-0.19, -0.07, 0.08], "O 75": [-0.27, 0.09, -0.31], "O 77": [-0.28, -0.06, 0.35], "Zn 79": [-0.15, -0.01, 0.29], "O 82": [0.02, -0.1, 0.2], "Ga 84": [-1.13, -0.16, 5.61], "Ga 85": [-0.24, -0.11, 0.34], "Ga 86": [0.01, 0.2, 0.08], "O 87": [0.08, 0.05, 0.29], "Br 89": [0.15, 0.14, 0.02], "Br 91": [-0.12, -0.14, 0.46], "Br 92": [-0.05, 0.24, 0.13], "Br 93": [1.43, 0.38, 9.05], "Br 94": [0.96, 0.42, 0.89], "Br 96": [-0.14, 0.16, 0.1]}}, "notes_on_the_results": {"doubts": ["A kick of 16.24 eV already tears Br off the Ga, which stays. So the kick that the Ga needs doesn't show how strongly it's held."]}, "run_times": ["r²SCAN relaxation in VASP (97 atoms): 1,021 s on 16 vCPUs (AMD EPYC).", "single point in VASP (r²SCAN), 7 runs (95 to 97 atoms): 267 to 2,684 s each on 16 vCPUs (AMD EPYC, Intel Xeon).", "single points of a free atom or molecule in VASP, in several spin states (r²SCAN), 4 runs (2 atoms): 79 to 145 s each on 16 vCPUs (AMD EPYC).", "a leg of a r²SCAN trajectory in VASP, 36 runs (97 atoms): 2,025 to 6,910 s each on 16 vCPUs (AMD EPYC, Intel Xeon).", "single points in VASP (r²SCAN, r²SCAN+rVV10, PBEsol, RPBE), 2 runs (95 to 97 atoms): 376 to 3,895 s each on 16 vCPUs (AMD EPYC).", "single points of a free atom or molecule in VASP, in several spin states (r²SCAN, r²SCAN+rVV10, PBEsol, RPBE) (2 atoms): 111 s on 16 vCPUs (AMD EPYC).", "r²SCAN single point in VASP, with Bader's charges by critic2 (97 atoms): 254 s on 16 vCPUs (AMD EPYC).", "single points in VASP (r²SCAN, HSE06), 2 runs (95 to 97 atoms): 1,453 to 3,863 s each on 16 vCPUs (AMD EPYC).", "single points of a free atom or molecule in VASP, in several spin states (r²SCAN, HSE06) (2 atoms): 91 s on 16 vCPUs (AMD EPYC)."]}